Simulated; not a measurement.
{"formula": "Cs2Mo3O10", "space_group": "C2/c", "property": "band gap", "method": {"name": "HSE06, without phonons or spin–orbit coupling, but for the values that name the coupling", "program": "dft"}, "notes": ["HSE06's band edges were sought on its k-mesh, at points where the ground state's bands lie at or near their edges, and where its own levels pointed to a narrower gap. So a place that symmetry doesn't fix is usually taken from those bands, and is only rough.", "Coordinates of k are in the reciprocal axes of the conventional cell."], "structure": {"cell": {"a": 14.548, "b": 8.536, "c": 9.506, "beta": 97.03}, "sites": [["Cs", "8f", 0.178, 0.0775, 0.1616], ["Mo", "4e", 0, 0.7684, 0.25], ["Mo", "8f", 0.1051, 0.4339, 0.5249], ["O", "8f", 0.0238, 0.4312, 0.904], ["O", "8f", 0.0473, 0.1062, 0.88], ["O", "8f", 0.1159, 0.2934, 0.684], ["O", "8f", 0.1419, 0.3137, 0.3987], ["O", "8f", 0.1927, 0.4355, 0.0789]], "relaxed_in": "r²SCAN", "starting_structure": "a measured one from the Crystallography Open Database"}, "values": {"band_gap_eV": 4.93, "gap_type": "indirect", "valence_top_at": "zone-boundary point k = (1, 0, 0)", "conduction_bottom_at": "near k = (0.53, 0, −0.45)", "least_direct_gap_eV": 5.01, "least_direct_gap_at": "near k = (0.67, 0, −0.33)", "band_gap_with_spin_orbit_eV": 4.93}, "ground_state": {"method": "r²SCAN", "program": "dft", "energy_above_hull_meV_per_atom": 0, "band_gap_eV": 3.83, "magnetic_order": "none"}, "notes_on_the_results": {"notes": ["Spin–orbit coupling doesn't change the gap in r²SCAN on this structure, and so is taken not to change HSE06's."], "on_the_method": {"known_error": "In our tests on 35 oxides of early transition metals to which it gave over 4 eV, HSE06's gap was always wider than the measured one, mostly an edge of absorption, by 1.0 eV on average."}}, "run_times": {"this_property": ["HSE06 single point with band energies (30 atoms, 15 k-points, bands at 7 k-points): 65 s on 16 vCPUs (AMD EPYC).", "r²SCAN+SOC single point with band energies (30 atoms, 18 k-points, with a search for the band edges over many further k-points): 37 s on 16 vCPUs (AMD EPYC).", "Together these used 27 vCPU-minutes.", "Of these, the runs added for a study of the band edges with spin–orbit coupling (methods run: r²SCAN+SOC) used 9.9 vCPU-minutes.", "A calculation may also rest on runs that weren't added for it."]}}